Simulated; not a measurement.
{"what": "Decomposition of SiF3I in the gas", "formula": "SiF3I", "about": "The first step by which one uncharged molecule falls into two, in the gas, which competes with atomic layer deposition. Routes of several steps, chains of radicals, reactions between molecules and those on surfaces weren't searched, and any of them can be far faster. The molecule is a precursor, a co-reactant or a possible by-product of a cycle that deposits a conductor, and may never have been made. Formulas show which atoms are joined, and no multiple bonds.", "method": {"program": "The DFT code, in Gaussian basis sets, with all electrons and scalar relativity (X2C), but for the values that are marked as in plane waves.", "search": "The learned potential OrbMol-v2 searched each species' shapes, conformers and spins. It also ranked the breaking of every bond outside a ring, and the usual eliminations, in which an atom or group moves through a ring of up to six to another that then leaves. It sought the saddles of up to six with low products. DFT followed the loss of each ligand from a metal, and what the potential found likeliest of the rest. Retro-ene steps, those that break two bonds of a ring, and most within one alkyl group weren't searched.", "structures": "The lowest few forms of each low spin, and the saddles, were relaxed in PBE0-D3(BJ), which also gave the harmonic vibrations. That used x2c-TZVPPall on C and H, and the energies' basis on other atoms.", "energies": "Single points on those structures, each with a search for lower electronic states, in x2c-TZVPPall (quadruple zeta from K on) with added diffuse functions, and with no counterpoise correction. Open shells are unrestricted, and so is a singlet where that lowers it. Each species has the spin that is lowest in ωB97M-V, which is the main method, and a saddle has the molecule's. ωB97M(2) is a double hybrid, which can fail badly for a partly filled d shell.", "CCSD(T)": "On restricted Hartree–Fock orbitals, in x2c-TZVPPall, plus MP2's change on going to x2c-QZVPPall with added diffuse functions. Hf to Hg instead have cc-pwCVTZ-PP and cc-pwCVQZ-PP, with core potentials. The valence is correlated, with any shells just under it. It isn't extrapolated to a complete basis.", "plane_waves": "Four functionals that are used on metals' surfaces are shown for comparison, and enter no rate. They are PAW single points on the same structures and spins, with 10 Å or more between periodic images, and cutoffs centred on 510 or 570 eV. RPBE has no dispersion, and optB88-vdW is close kin to rev-vdW-DF2, so their agreement shows little.", "thermal_terms": "An ideal gas of rigid rotors with unscaled harmonic vibrations, in one conformer. The entropy of modes under about 100 cm⁻¹ is damped by Grimme's formula. All the methods share these terms, and the spin–orbit shift.", "charges_and_bond_orders": "Intrinsic charges come from the DFT code's own form of intrinsic atomic orbitals, and bond orders are Wiberg–Mayer indices in similar orbitals.", "rates": "A channel with a saddle has transition-state theory's rate, with no tunnelling. One without is a rough ceiling, as no path was calculated: the equilibrium constant, times the rate at which its products would rejoin at every collision of hard spheres 5 Å across. That ceiling and kT/h cap every channel. A barrier to rejoining, a change of spin or the need to line up can make the real rate lower by powers of ten. Each is then slowed to 100 Pa of N2 by Lindemann and Hinshelwood's formula, with strong collisions and harmonic states. They're forward rates alone, and an error of 10 kJ/mol changes one 8-fold at 300 °C. The shared entropies' error can be tenfold too, and isn't in the spread."}, "check_against_measurements": "On 36 measured main-group bond enthalpies (nearly all to H, halogens or alkyls, and none of them to Ga or In), ωB97M-V is off by a mean of 10 kJ/mol (3.1%), and passes the marks that were set beforehand. Against 5 measured rates of silanes' and aluminium alkyls' eliminations at high pressure, the rates were off by a mean factor of 18.1 in ωB97M-V, 19.8 in PBE0-D3(BJ) and 86.0 in r²SCAN-D4. As free-energy barriers, in ωB97M-V, 8 differences between them of over 0.2 eV (0.68 on average) were 29% off, and 100% had the right sign. So ωB97M-V missed our pass mark (tenfold, with differences under 50% off and 85% right in sign). No transition metal's rate was checked, nor the slowing at low pressure.", "searched": {"starts_of_the_molecule": 16, "channels_ranked_by_the_learned_potential": 4, "saddles_sought": 0, "saddles_that_it_found": 0}, "channels": [{"reaction": "SiF3I → SiF3 + I", "how": "a covalent bond breaks", "products_less_the_molecule": {"enthalpy_at_298_K_kJ_per_mol": {"ωB97M-V": 325.2, "PBE0-D3(BJ)": 320.7, "r²SCAN-D4": 316.5, "ωB97M(2)": 329.5, "CCSD(T)": 328.5}, "agreement": "They agree on its sign, and span 13 kJ/mol, or 4% of ωB97M-V's.", "the_same_in_plane_waves": {"rev-vdW-DF2": 310.4, "r²SCAN+rVV10": 318.7, "optB88-vdW": 307.6, "RPBE": 286.3}, "spin–orbit_shift_within_those_kJ_per_mol (self-consistent two-component PBE0's)": -32.0, "PBE0-D3(BJ)_entropy_at_298_K_and_1_bar_J_per_mol_K": 135}, "ceiling_on_the_forward_rate_at_300_°C": {"log10_per_s_in_100_Pa_of_N2": {"ωB97M-V": -14.4, "PBE0-D3(BJ)": -14.0, "r²SCAN-D4": -13.6, "ωB97M(2)": -14.7, "CCSD(T)": -14.6}, "in_ωB97M-V": {"at_high_pressure": {"log10_per_s": -12.9, "Arrhenius_energy_kJ_per_mol": 323, "log10_of_the_prefactor_per_s": 16.5}, "log10_of_the_share_of_10_Pa_of_this_reactant_that_this_step_alone_would_split_at_equilibrium": -9.3}}}], "these_channels_together": {"conditions": "10 Pa of the vapour in 100 Pa of N2. In ωB97M-V at 300 °C the fastest is SiF3I → SiF3 + I, which has only a ceiling. It's for single molecules, with no oligomer counted.", "fastest_of_them_at_300_°C": "the same in every method", "log10_of_the_ceiling_on_the_forward_rate_per_s": {"100 °C": {"ωB97M-V": -29.5, "PBE0-D3(BJ)": -28.9, "r²SCAN-D4": -28.4, "ωB97M(2)": -30.1, "CCSD(T)": -29.9}, "200 °C": {"ωB97M-V": -20.3, "PBE0-D3(BJ)": -19.8, "r²SCAN-D4": -19.4, "ωB97M(2)": -20.7, "CCSD(T)": -20.6}, "300 °C": {"ωB97M-V": -14.4, "PBE0-D3(BJ)": -14.0, "r²SCAN-D4": -13.6, "ωB97M(2)": -14.7, "CCSD(T)": -14.6}, "400 °C": {"ωB97M-V": -10.3, "PBE0-D3(BJ)": -10.0, "r²SCAN-D4": -9.7, "ωB97M(2)": -10.6, "CCSD(T)": -10.5}}, "spread_across_methods_in_powers_of_ten": {"100 °C": 1.7, "200 °C": 1.3, "300 °C": 1.1, "400 °C": 0.9}, "°C_at_which_the_ceiling_on_the_forward_rate_reaches_0.01_per_s": {"ωB97M-V": 800, "PBE0-D3(BJ)": 785, "r²SCAN-D4": 775, "ωB97M(2)": "over 800", "CCSD(T)": "over 800"}, "°C_at_which_SiF3I → SiF3 + I_alone_would_split_1%_of_10_Pa_of_its_reactant_at_equilibrium": {"ωB97M-V": "over 800", "PBE0-D3(BJ)": "over 800", "r²SCAN-D4": "over 800", "ωB97M(2)": "over 800", "CCSD(T)": "over 800"}}, "species": [{"species": "SiF3I", "spin_in_ωB97M-V": "singlet", "in_PBE0-D3(BJ)": {"bond_lengths_Å": {"Si–F": [1.57], "Si–I": [2.38]}, "dipole_moment_D": 1.23, "highest_filled_level_eV": -8.63, "orbital_gap_eV": 7.66, "zero_point_energy_kJ_per_mol": 27.1, "entropy_at_298_K_J_per_mol_K": 329, "atoms_Å": "F 0.000 0.000 0.000; Si 0.227 -0.338 -1.516; F -1.176 -0.597 -2.171; F 1.054 -1.670 -1.598; I 1.365 1.440 -2.623"}}, {"species": "SiF3", "spin_in_ωB97M-V": "doublet", "in_PBE0-D3(BJ)": {"bond_lengths_Å": {"Si–F": [1.58]}, "atoms_Å": "F 0.000 0.000 0.000; Si -0.700 -0.562 -1.301; F -0.827 -2.131 -1.149; F -2.160 0.041 -1.370"}}, {"species": "I", "spin_in_ωB97M-V": "doublet"}], "relaxed_again_in_plane_waves": {"method": "From the same search, relaxed in rev-vdW-DF2 with the spin held, and with vibrations by finite differences. Its entropy is harmonic, at 1 bar, with softer modes raised to 50 cm⁻¹.", "species": [{"species": "SiF3I", "in_rev-vdW-DF2": {"spin": "singlet", "entropy_at_298_K_J_per_mol_K": 331, "wavenumbers_cm⁻¹_(imaginary_as_negative)": "170 170 231 308 308 453 812 946 946"}}]}, "run_times": ["search over shapes, conformers and spins, with the learned potential OrbMol-v2, 2 runs (4 to 5 atoms): 12 to 15 s each on 4 vCPUs (AMD EPYC, Intel Xeon).", "rev-vdW-DF2 relaxations and vibrations in plane waves, in the DFT code (5 atoms): 314 s on 8 vCPUs (AMD EPYC).", "single points in four functionals in plane waves, in the DFT code, 4 runs (1 to 5 atoms): 58 to 297 s each on 8 vCPUs (AMD EPYC).", "PBE0-D3(BJ) relaxations and vibrations, in the DFT code, 3 runs (1 to 5 atoms): 8 to 146 s each on 4 vCPUs (AMD EPYC).", "single points in four functionals, with PBE0's charges and bond orders, in the DFT code, 3 runs (1 to 5 atoms): 8 to 38 s each on 4 vCPUs (AMD EPYC).", "survey of the ways to fall apart, with the learned potential OrbMol-v2 (5 atoms): 52 s on 4 vCPUs (AMD EPYC).", "PBE0 single points without and with spin–orbit coupling, in the DFT code, 3 runs (1 to 5 atoms): 4 to 21 s each on 4 vCPUs (AMD EPYC).", "CCSD(T) in a triple-zeta basis, and MP2 in a quadruple-zeta one, in the DFT code (5 atoms): 20 s on 8 vCPUs (AMD EPYC).", "CCSD(T) in a triple-zeta basis, and MP2 in a quadruple-zeta one, in the DFT code, 2 runs (1 to 4 atoms): 5 to 21 s each on 4 vCPUs (AMD EPYC)."]}